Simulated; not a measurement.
{"formula": "LiH", "space_group": "Fm-3m", "property": "the elastic constants, and the bulk, shear and Young's moduli, in HSE06+D3", "method": {"name": "small strains in HSE06, starting from the crystal as relaxed in HSE06+D3", "program": "dft", "run_in": "HSE06+D3", "as_run": ["The DFT code strained the relaxed crystal in HSE06+D3. Its stresses are corrected for a coarse k-mesh by runs of r²SCAN+rVV10."], "in_general": "The crystal is relaxed in HSE06, with D3 dispersion if its ground state is in HSE06+D3 or has layers, chains or molecules, and strained slightly along each independent direction, in its magnetic order. Each cell's atoms are relaxed on a coarse k-mesh, and r²SCAN's change of stress on a fine one corrects for that, except in magnetic, correlated or nearly gapless insulators. The moduli are Hill's means at 0 K. The DFT code relaxes the crystal and each strained cell's atoms, and gives the stresses. Our own scripts combine them and fit the constants."}, "notes": ["The DFT code strained the relaxed crystal in HSE06+D3. Its stresses are corrected for a coarse k-mesh by runs of r²SCAN+rVV10."], "values": {"bulk_modulus_in_HSE06+D3_in_GPa": 43, "shear_modulus_in_HSE06+D3_in_GPa": 56, "Young's_modulus_in_HSE06+D3_in_GPa": 117}, "structure": {"cell": {"a": 3.849}, "sites": [["Li", "4a", 0, 0, 0], ["H", "4b", 0.5, 0.5, 0.5]], "relaxed_in": "HSE06+D3", "starting_structure": "a measured one, of the deuterated compound, from the Crystallography Open Database"}, "notes_on_the_results": {"notes": ["Elastic constants in GPa (atoms relaxed under strains of about 1%): C₁₁ = 115, C₁₂ = 7.5, C₄₄ = 57.4.", "A polycrystal, by Hill's mean: bulk modulus 43.3 GPa, shear modulus 55.9 GPa, Young's modulus 117 GPa, Poisson's ratio 0.05.", "Held at the hybrid's lattice and not its own, and with its atoms relaxed, r²SCAN+rVV10 gives a bulk modulus of 52.7 GPa and a shear modulus of 56.5 GPa."]}, "run_times": {"this_calculation": ["r²SCAN+rVV10 relaxation in a fixed cell for the elastic constants, 3 runs (2 atoms, 11×11×11 k-mesh, 1 step): 1 to 2 s each on 4 vCPUs (Intel Xeon), summing to 5 s.", "HSE06+D3 relaxation in a fixed cell for the elastic constants, 2 runs (2 atoms, 6×6×6 k-mesh, 1 step): 1 to 2 s each on 16 vCPUs (Intel Xeon).", "r²SCAN+rVV10 single point for the elastic constants, 4 runs (2 atoms): from 1 s (6×6×6 k-mesh) to 2 s (11×11×11 k-mesh) on 4 vCPUs (Intel Xeon), summing to 6 s.", "Together these used 92 vCPU-seconds."]}}